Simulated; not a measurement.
{"formula": "VNi6Cu", "space_group": "P-6m2", "property": "magnetic ground state among collinear orders", "method": {"name": "r²SCAN", "program": "dft", "known_error": "On metals of V to Ni other than oxides and halides in our tests, it told rightly whether a magnet has a net moment or is an antiferromagnet in 82 of 96, made strong magnets' net moments 14% too large on average, and gave moments to 13 of 22 that have no magnetic order. Its competing phases and elements may have used any of our builds. Put on one zero, their energies agreed within 0.13 meV per atom in nine of ten, but about one magnetic run in fifty ended in another state."}, "notes": ["The moments are spins alone, and a site's is that within a sphere whose radius is about 0.4 of its atom's shortest bond.", "A label such as Ni1 counts that element's sites, in the structure's order.", "Plain r²SCAN's moments in the antiferromagnetic metals that we tested were about right where the measured ones are large, but 1 to 2 μB too high where those are about 2 μB or less. Plain r²SCAN also gives moments, small or large, to many metals that have no magnetic order."], "caution": "Some of these results are doubtful; see the notes after them.", "structure": {"cell": {"a": 4.987, "c": 4}, "sites": [["V", "1a", 0, 0, 0], ["Ni", "3j", 0.5004, 0.4996, 0], ["Ni", "3k", 0.8319, 0.1681, 0.5], ["Cu", "1d", "1/3", "2/3", 0.5]], "relaxed_in": "r²SCAN", "starting_structure": "a calculated one from the Alexandria database"}, "values": {"magnetic_order": "antiferromagnetic", "kind_of_order_is_decided_in_this_method": false, "net_moment_μB_per_formula_unit": 0.0, "site_moments_μB": {"V": [0.1, -0.1], "Ni1": [0.25, -0.25, 0.2, -0.2], "Ni2": [0.28, -0.28, 0.25, -0.25]}, "list_of_orders": [{"order": "the ground state's order (spins opposed in 1/3 of the Ni1–Ni1 pairs at 2.49 Å)", "energy_meV_per_magnetic_atom": -0.8}, {"order": "spins opposed in all of the Ni2–V pairs at 2.47 Å (0.2 μB on V and 0.2 μB on only half of the Ni)", "energy_meV_per_magnetic_atom": 0}, {"order": "no moments", "energy_meV_per_magnetic_atom": 0.3}]}, "ground_state": {"method": "r²SCAN", "program": "dft", "energy_above_hull_meV_per_atom": 67}, "notes_on_the_results": {"notes": ["By their coarse meshes of k-points, the list's energies can be several meV off.", "The magnetic order is undecided, since the lowest states are too close to rank with confidence. One of them has a net moment of 0.4 μB per formula unit, and the values are for another. Spins are parallel out to 2.47 Å, and opposed in 1/3 of the Ni1–Ni1 pairs at 2.49 Å and in 2/3 of the Ni2–Ni2 pairs at 2.52 Å. DFT often gives a metal weak moments that the real one lacks, so this one's may not be real.", "This is the lowest state found from eight collinear starts. The list's distances and energies, per Ni, are from rougher runs with fewer k-points, on the structure relaxed from parallel spins. With the two compared states relaxed and with the full k-points, this state lies 0.6 meV per Ni below the state whose large V spins are parallel."]}}